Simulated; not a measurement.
{"formula": "Cm2O2(CN2)", "space_group": "P-3m1", "property": "magnetic ground state among collinear orders", "method": {"name": "r²SCAN", "program": "dft", "known_error": "On compounds of Ce, Yb and the actinides in our tests, it told rightly whether a magnet has a net moment or is an antiferromagnet in 29 of 41, and gave moments to 30 of 43 that have no magnetic order."}, "notes": ["The moments are spins alone, and a site's is that within a sphere whose radius is about 0.4 of its atom's shortest bond.", "The values with spin–orbit coupling rest on a further run, with no atom moved and the spins started along c. All the others leave it out.", "Nearly all the compounds of Cm from which the hull is built are copies of like elements' compounds, so a missing competing phase is likelier than usual.", "The fillings of the 5f orbitals in these states weren't compared, so some of the difference between them may not be a coupling of the spins.", "The gap in r²SCAN is typically 20 to 30% too narrow, by our tests.", "With spin–orbit coupling a gap in r²SCAN is usually too narrow, so it needn't be nearer the real one than the gap without."], "caution": "Some of these results are doubtful; see the notes after them.", "structure": {"cell": {"a": 3.859, "c": 8.29}, "sites": [["Cm", "2d", "1/3", "2/3", 0.3192], ["C", "1a", 0, 0, 0], ["O", "2d", "1/3", "2/3", 0.6021], ["N", "2c", 0, 0, 0.1482]], "relaxed_in": "r²SCAN", "starting_structure": "a calculated one, made by putting other elements into a structure from the Materials Project or the Crystallography Open Database, with its cell estimated from like compounds, by learned potentials and a fit to DFT's volumes"}, "values": {"magnetic_order": "antiferromagnetic", "kind_of_order_is_decided_in_this_method": true, "net_moment_μB_per_formula_unit": 0.0, "site_moments_μB": {"Cm": [6.36, -6.36]}, "with_spin_orbit": {"sizes_of_spin_moments_μB": {"Cm": 6.17}}, "without_it_on_the_same_k_points": {"sizes_of_spin_moments_μB": {"Cm": 6.36}}, "list_of_orders": [{"order": "the ground state's order (spins opposed in 2/3 of the Cm–Cm pairs at 3.74 Å and 1/3 at 5.74 Å)", "energy_meV_per_magnetic_atom": -24}, {"order": "spins opposed in 2/3 of the Cm–Cm pairs at 3.74 Å and 2/3 at 5.74 Å", "energy_meV_per_magnetic_atom": -24}, {"order": "spins opposed in 1/3 of the Cm–Cm pairs at 3.74 Å and 1/3 at 5.74 Å", "energy_meV_per_magnetic_atom": -20}, {"order": "spins opposed in 1/3 of the Cm–Cm pairs at 3.74 Å and 2/3 at 5.74 Å", "energy_meV_per_magnetic_atom": -20}, {"order": "spins opposed in all of the Cm–Cm pairs at 3.74 Å and all at 5.74 Å", "energy_meV_per_magnetic_atom": -14.7}, {"order": "parallel spins", "energy_meV_per_magnetic_atom": 0}]}, "ground_state": {"method": "r²SCAN", "program": "dft", "energy_above_hull_meV_per_atom": 0}, "notes_on_the_results": {"notes": ["By their coarse meshes of k-points, the list's energies can be several meV off.", "Spins are opposed in 2/3 of the Cm–Cm pairs at 3.74 Å and in 2/3 at 3.86 Å. The spins form (101) layers 0.9 to 2.2 Å apart, two up and two down.", "This is the lowest state found from eight collinear starts. The list's distances and energies, per Cm, are from rougher runs with fewer k-points, on the structure relaxed from parallel spins. With the full k-points, and relaxed only where that promised a gain, this state lies 24 meV per Cm below parallel spins. Relaxing this order promised next to no gain, so its structure is the one to which the parallel start relaxed. The list leaves out further states, from −13.5 up."]}}